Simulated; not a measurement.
{"series": "Core levels after a step on several surfaces: TiF₄ binds at X–H and loses F as HF", "what_changes": "the surface", "about": "These values are gathered from the members' own records, and the series may have further members that aren't given here. A pair of members is compared in the methods that have both. The methods disagree on it if two put it in opposite orders, each by more than any stated margin, and it's otherwise too close to tell if one is within that margin. Signs are counted likewise. A percentage is null where the mean size is within the margin. Agreement between methods doesn't show that they're right.", "quantities": [{"quantity": "shift from the substrate's own line, of a surface atom that the species has changed, in eV", "methods_and_checks": ["Plane-wave PAW DFT in VASP 6.6.1, as the difference of total energies with and without a core hole, corrected on a surface for the hole's periodic images. Each functional takes the same structure, which r²SCAN+rVV10 in our DFT code relaxed, mostly from a learned potential's proposal. Each element's binding energies are tied to one measured line, so the functionals' agreement on their size shows little, and it's their changes between members that test them. The runs have a frozen core, and on our test molecules r²SCAN's 2p shifts of Al, Si, P and S were on average 6 to 7% larger than all-electron PySCF's, by up to 0.6 eV, and some metals' were off by as large a share or more. A small shift whose initial- and final-state parts nearly cancel can be off by a larger one. A member with unlike atoms of an element gives the sort that its note names. Unless the quantity names an element, that atom can be of another element from one member to the next, as the one that binds comes first. Outside metals each face has its own zero, its vacuum level, so a change of binding energy between faces includes that of their potentials, and spectra wouldn't show it as it stands. Members can differ in their site and coverage, and their own records have the known errors."], "members": [{"member": "TiN(111), with a full layer of NH in the places of the next N", "note": "1s of surface N bonded to 3 Ti, and to Ti of the species; its sort is unchecked against measurements", "r²SCAN": -0.71, "RPBE": -0.75, "PBEsol": -0.74}, {"member": "hydroxylated anatase TiO₂(001), with 4.7 terminal OH per nm²", "note": "1s of surface O bonded to Ti, and to Ti of the species; its sort is unchecked against measurements", "r²SCAN": 0.13, "HSE06": 0.06, "PBEsol": 0.14}], "agreement": {"margin": 0.1, "all methods": {"on_each_member's_sign": {"agree": 1, "disagree": 0, "too_close_to_tell": 1}, "on_each_pair's_order": {"agree": 1, "disagree": 0}}, "PBEsol against r²SCAN": {"on_each_member's_sign": {"agree": 2, "disagree": 0}, "on_each_pair's_order": {"agree": 1, "disagree": 0}, "mean_difference": -0.01, "mean_absolute_difference_as_percent_of_the_mean_size": 4.8, "mean_absolute_difference_in_changes_between_members_as_percent_of_their_mean_size": 4.8}}}]}